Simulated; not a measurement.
{"formula": "TiRu", "space_group": "Pm-3m", "property": "relaxed structure and ground state", "method": {"name": "PBEsol", "program": "dft", "in_general": "The crystal is relaxed with density functional theory in a plane-wave PAW code, using PBEsol, a GGA functional, with spin. DFT starts from a learned potential's guess (PET-MAD or PET-OMat) where that lies near the starting structure, and from the starting structure too where the guess goes far. A few collinear magnetic orders are tried wherever a moment survives, and the relaxation keeps the starting symmetry unless such an order lowers it. All this is at 0 K, for perfectly ordered crystals, without zero-point energy, spin–orbit coupling, a Hubbard U or long-range dispersion forces."}, "structure": {"cell": {"a": 3.046}, "sites": [["Ti", "1a", 0, 0, 0], ["Ru", "1b", 0.5, 0.5, 0.5]], "relaxed_in": "PBEsol", "starting_structure": "a measured one from the Crystallography Open Database", "before_relaxation": {"space_group": "Pm-3m", "cell": {"a": 3.07}, "sites": [["Ti", "1a", 0, 0, 0], ["Ru", "1b", 0.5, 0.5, 0.5]]}}, "values": {"volume_Å3_per_atom": 14.12, "density_g_per_cm3": 8.75, "formation_energy_eV_per_atom": -0.748, "band_gap_eV": 0.0, "magnetic_order": "none"}, "measured": ["Measured at an unlisted temperature: a = 3.070 Å (Russian Metallurgy, page 155, 1973; COD 1537946). The relaxed volume is 2.3% smaller."], "notes_on_the_results": {"notes": ["Relaxed TiRu: space group Pm-3m, 2 atoms in the primitive cell, 14.12 Å³ per atom, 8.75 g/cm³", "Neighbours: Ti has 8 Ru at 2.64 Å and 6 Ti at 3.05 Å. Ru has 8 Ti at 2.64 Å and 6 Ru at 3.05 Å.", "Formation energy: −0.748 eV per atom, from ω-Ti (space group P6/mmm; PBEsol puts this form 14 meV per atom lower than hcp Ti) and hcp Ru (space group P6_3/mmc).", "Magnetism: no moments. No lower state came from starting with parallel spins.", "Band gap (PBEsol): none, so it is a metal. Its electrons could fill whole bands, but these overlap the next by at least 1.70 eV. The density of states at the Fermi level, averaged over about 0.1 eV, is 0.26 per eV per atom."]}, "run_times": {"this_calculation": ["PBEsol single point, 4 runs (2 atoms): from 3 s (500 k-points, spin-polarised) to 3 s (2,048 k-points, spin-polarised, light settings) on 4 vCPUs, summing to 12 s.", "PBEsol relaxation, 2 runs (2 atoms, 5 steps): 4 s (3,456 k-points) and 8 s (8,788 k-points) on 4 vCPUs (Intel Xeon).", "PBEsol single point with band energies (2 atoms, 1,458 k-points, bands at 248 k-points): 3 s on 4 vCPUs (Intel Xeon).", "Together these used 1.8 vCPU-minutes."]}}